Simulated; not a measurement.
{"formula": "ZnBe3Se4", "space_group": "P-43m", "property": "point defect", "of": {"defect": "interstitial Be"}, "method": {"name": "r²SCAN supercell at one k-point, searched from several starting structures in PBEsol, corrected for its size, and set against HSE06's band edges", "program": "VASP 6.6.1, with our DFT code for the band edges and the permittivity, and pydefect 0.10.1 for the correction", "known_error": "This sort of defect wasn't checked systematically, but donors' levels deeper than 0.1 eV were 0.4 eV from measured ones on average, and anion vacancies' 0.6 eV; formation energies were 0.5 eV off for Schottky and Frenkel pairs, nearly all in halides, and a like calculation of neutral oxygen vacancies was 0.8 eV off."}, "notes": ["Charges from +2 to −2 were calculated, in a supercell of 64 atoms whose images lie 10.6 Å apart. There, at one mean-value k-point, away from Γ, VASP relaxed eleven defect structures with PBEsol, and then, with r²SCAN, the best at each charge that the defect held. A relaxation stops, often at its first step in the second functional, once it is predicted to gain under 4 meV more in the first or 8 meV in the second, and that gain is counted. One that runs out of steps may have up to 50 meV left. The size correction (after Kumagai and Oba) uses a static permittivity of 8.1.", "The remaining notes are on the crystal's structure and ground state.", "The gap in r²SCAN is typically 20 to 30% too narrow, by our tests."], "caution": "Some of these results are doubtful; see the notes after them.", "structure": {"cell": {"a": 5.293}, "sites": [["Zn", "1a", 0, 0, 0], ["Be", "3c", 0, 0.5, 0.5], ["Se", "4e", 0.2618, 0.2618, 0.2618]], "relaxed_in": "r²SCAN", "starting_structure": "a calculated one, made by putting other elements into a structure from the Materials Project or the Crystallography Open Database and relaxing it with the learned potential PET-OMat"}, "values": {"host_band_gap_eV": 3.56, "stable_charges": null, "transition_levels": [{"charges": "+2/0", "above_valence_band_eV": null, "below_conduction_band_eV": null}, {"charges": "0/-1", "above_valence_band_eV": null, "below_conduction_band_eV": null}, {"charges": "-1/-2", "above_valence_band_eV": 3.08, "below_conduction_band_eV": 0.48}], "formation_energy_with_fermi_level_at_valence_band_top_eV": {"+2": -0.75, "+1": 2.23, "0": null, "-1": 7.46, "-2": 10.54}, "formation_energy_with_fermi_level_in_mid_gap_eV": 2.81, "growth_for_these_energies": {"favours_the_defect": "most", "chemical_potentials_from_elements_at_0_K_eV": {"Be": -0.18}, "in_equilibrium_with": ["the phases into which the crystal would decompose, in its place", "elemental Zn", "solid BeSe from the Materials Project", "solid ZnSe from the Materials Project"]}, "opposite_growth": {"chemical_potentials_from_elements_at_0_K_eV": {"Be": -1.88}, "in_equilibrium_with": ["the phases into which the crystal would decompose, in its place", "elemental Se", "solid BeSe from the Materials Project"], "adds_to_formation_energy_eV": 1.7}, "unpaired_electrons": {"+2": 0, "0": 0, "-1": 1, "-2": 0}}, "ground_state": {"method": "r²SCAN", "program": "our DFT code", "energy_above_hull_meV_per_atom": 25, "magnetic_order": "none"}, "notes_on_the_results": {"notes": ["Aligned by the mean electrostatic potential, HSE06's valence-band top lies 0.34 eV below r²SCAN's, and its conduction-band bottom 0.06 eV above r²SCAN's, whose gap is 3.17 eV with the supercell's settings. Unless it is said below, a deep level stays put while those edges move, so its depth changes by that edge's shift.", "At a charge of +2, it has 4 Se at 2.19 to 2.22 Å. At a charge of −1, with one unpaired electron and 51% of the atoms' spin on one Be, it has 2 Be at 2.11 to 2.25 Å, 3 Se at 2.17 to 2.32 Å and 1 Zn at 2.33 Å, and 2 Be atoms have moved 1.0 to 1.3 Å off their sites. At a charge of −2, it has 2 Be at 2.12 to 2.21 Å, 3 Se at 2.17 to 2.37 Å and 1 Zn at 2.30 Å, and 2 Be atoms have moved 0.9 to 1.2 Å off their sites.", "At a charge of 0 it or the atoms near it can rearrange, but the best such structure that was found misses being stable by 0.29 eV where it comes nearest: it has 2 Be at 2.14 Å, 3 Se at 2.20 to 2.53 Å and 1 Zn at 2.40 Å, and 2 Be atoms have moved 0.7 Å towards it.", "These energies put the crystal 25 meV per atom above its competing phases of other formulas, which is within the functional's error, so it is taken as level with them, which narrows the chemical potentials' range or fixes them. From its element at 0 K, whatever else that would form, it costs 0.18 eV less.", "The following capture's numbers are only for information, and aren't settled, since the energy of one of its two charges isn't. At a charge of −1 the defect can capture a hole from the valence-band top, which frees 2.45 eV. Its luminescence isn't settled, since with the atoms held the charge of 0 came out below its relaxed state, so these numbers are only for information. The relaxation is −0.11 eV within the cell, and −0.03 eV with the correction for its size, which would put the emission's peak at 2.48 eV. This capture is at the level (0/−1), 2.45 eV above the valence-band top and 1.11 eV below the conduction-band bottom. That isn't among the levels above, since the state at a charge of 0 misses being stable by 0.29 eV where it comes nearest. In that state, it has 2 Be at 2.14 Å, 3 Se at 2.20 to 2.53 Å and 1 Zn at 2.40 Å, and 2 Be atoms have moved 0.7 Å towards it.", "At a charge of −1 or −2 the defect has more electrons than its kind usually holds. The extra electrons may be trapped on the host's atoms beside it, and no run shows whether they would be lower if trapped far away.", "At a charge of 0 the search missed a lower structure, that of the next charge, so its energy and levels aren't settled.", "These numbers aren't settled, and are only for information. The charges that came out stable are +2, −1 and −2. With the Fermi level at the valence-band top, the formation energy came out at 5.02 eV at a charge of 0. Counted from the valence-band top, the runs put the level (+2/−1) at 2.74 eV.", "With the Fermi level less than 0.38 eV above the valence-band top its energy is below zero, so it would form until it had pushed the Fermi level back.", "Each charge's spin was chosen at a k-point that splits degenerate levels, and in PBEsol unless another came close there, so a higher one may be the true one. Only its likeliest places were calculated, so a lower one may have been missed. Only the nearest neighbours are listed, so longer bonds may be left out. HSE06 often makes so wide a gap too narrow, by a few tenths of an eV or, in the widest, by over 2 eV, so levels may lie further from one edge or both than is given, and one just inside the true gap may be missed. The edges' error also passes into the formation energies of charged states, and of those with a shallow or localised carrier."]}, "run_times": {"this_property": ["Our DFT code, r²SCAN single point (8 atoms, 54 k-points): 6 s on 4 vCPUs (AMD EPYC).", "Our DFT code, HSE06 single point (8 atoms, 32 k-points): 10 s on 16 vCPUs (AMD EPYC).", "Our DFT code, r²SCAN single point with band energies (8 atoms, 128 k-points, bands at 4 k-points): 9 s on 4 vCPUs (AMD EPYC).", "Our DFT code, r²SCAN DFPT Γ-point phonons, permittivity and Born charges with their ground state (8 atoms, 54 k-points, further k-points of its own for the field's response): 44 s on 4 vCPUs (AMD EPYC).", "pydefect, finite-size charge corrections, 14 runs: 2 to 4 s each on 4 vCPUs (AMD EPYC), summing to 39 s.", "Its runs, timed or not, include those on the perfect crystal, and any on an element, but not those behind its hull of competing phases."]}}